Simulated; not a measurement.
{"material": "amorphous Si₇₅H₁₆B₉ at 2.284 g/cm³", "family": "covalent amorphous films", "design": {"base": "Si", "second": "H", "second_percent": 16, "third": "B", "third_percent": 9, "fourth": null, "fourth_percent": 0, "packing": 101}, "nominal_atomic_percent": {"B": 9.0, "H": 16.0, "Si": 75.0}, "method": "One cell of this glass, which learned potentials quenched from the melt and DFT then relaxed. One cell's values scatter about the glass's. Springs hindered gas molecules from forming while it was hot, and where there is Si they also hinder any O from bonding to C or H. The density is an input. So fast a quench leaves far more dangling bonds than a real film has, and the composition may really crystallise or unmix. VASP then calculated the cells in r²SCAN+rVV10 at one k-point, without spin. A cell counts as relaxed if no force is over 0.15 eV/Å. A learned potential proposes how the ions follow a strain or a field, and directions in which it slides are pinned. That can leave one cell's modulus a fifth too high. The moduli are Voigt's averages, an upper bound. Neighbours are counted within 0.4 Å of the sum of their covalent radii but not across four-membered rings, and their means are over the atoms other than hydrogen. The mean bond length averages each kind of bond's median, and leaves out bonds to hydrogen. The formation energy is from the elements' crystals and molecules, whose runs had their own cutoff and k-meshes, with no correction. The electrons' responses are plain r²SCAN's. The spectrum is of independent electrons on a finer mesh, with the empty bands raised by HSE06's shift. The index is at 633 nm, from ε∞ in a finite field, with that spectrum's dispersion. A defect's absorption can pull a cell's index below √ε∞.", "check_against_measurements": {"summary": "Against measurements on deposited films, at their measured densities, this method's mean error, and its root-mean-square error in a change, were: Young's modulus 15% high and 31% (9 cases, and 4 with no value); index 31% high and 76% (10 cases, and 7 with no value); dielectric constant κ 4% low and 23% (13 cases, and 1 with no value). Over amorphous materials of all sorts, they were 1% high and 2% for 50 bond lengths, and 1% high and 13% for 53 coordination numbers. The index did no better than predicting no change. No formation energy or thermal conductivity was compared.", "properties": {"Young's modulus": {"bar": "missed, with an error in a change of 31%, against a bar of 22% and 143% for predicting no change", "least_change_taken_as_resolved": "37%"}, "dielectric constant κ": {"bar": "missed, with an error in a change of 23%, against a bar of 15% and 40% for predicting no change", "least_change_taken_as_resolved": "27%"}, "mean bond length": {"bar": "missed, with an error in a change of 2.7% among films, against a bar of 2% and 22% for predicting no change", "least_change_taken_as_resolved": "4%"}, "mean coordination number": {"bar": "missed, with an error in a change of 13% (15% among films), against a bar of 10% and 69% for predicting no change", "least_change_taken_as_resolved": "17%"}}, "failed": {"refractive index": "an error in a change of 76%, against a bar of 3.5% and 18% for predicting no change"}}, "doubts": ["Its gap in r²SCAN is under 0.25 eV on the spectrum's finer mesh, and defect levels often inflate such a cell's ε∞, which here is 18.1."], "atoms_in_the_cell": {"B": 10, "H": 18, "Si": 84}, "density_g_per_cm3": 2.284, "youngs_modulus_gpa": 115.445, "mean_coordination": 4.053, "mean_bond_length_angstrom": 2.291, "formation_energy_ev_per_atom": 0.252, "pressure_gpa": 1.71, "bulk_modulus_gpa": 76.277, "shear_modulus_gpa": 46.261, "electronic_dielectric_constant": 18.064, "hse06_gap_between_levels_at_gamma_ev": 0.566, "failures": [], "structure_from_the_learned_potential": {"cubic_cell_side_angstrom": 12.18, "positions_angstrom": {"B": [[10.872, 2.286, 7.291], [4.273, 11.046, 8.932], [4.426, 5.667, 5.232], [2.07, 3.468, 5.415], [1.845, 11.863, 11.367], [0.898, 9.685, 2.974], [3.907, 6.656, 10.468], [2.995, 6.348, 4.406], [10.999, 11.717, 0.706], [1.149, 8.697, 9.758]], "H": [[10.719, 11.734, 6.757], [11.568, 11.415, 1.705], [0.187, 5.494, 4.308], [11.605, 1.395, 7.653], [7.33, 3.888, 5.308], [11.98, 10.119, 5.574], [0.488, 9.39, 1.884], [0.572, 10.878, 7.725], [5.124, 10.622, 9.672], [9.472, 11.937, 2.68], [2.164, 10.924, 5.803], [11.505, 3.307, 7.162], [1.292, 8.669, 3.571], [1.805, 8.837, 8.62], [4.501, 10.567, 11.787], [1.852, 10.674, 11.545], [0.854, 9.809, 10.065], [7.335, 2.649, 8.177]], "Si": [[5.185, 7.358, 11.916], [7.95, 9.389, 3.243], [0.855, 1.575, 2.51], [6.88, 8.677, 5.202], [2.247, 0.319, 1.043], [6.226, 4.344, 2.187], [6.446, 10.34, 1.767], [3.361, 9.444, 8.239], [7.602, 11.473, 7.393], [4.109, 3.492, 1.932], [7.38, 3.173, 3.836], [2.658, 4.636, 0.514], [4.362, 1.335, 1.089], [1.177, 3.823, 2.069], [2.008, 6.843, 1.041], [1.673, 4.726, 6.948], [6.72, 7.688, 8.624], [2.969, 2.625, 3.776], [9.545, 10.938, 3.784], [1.626, 1.583, 6.006], [2.935, 0.4, 4.422], [10.818, 8.178, 11.769], [10.117, 5.142, 4.92], [11.271, 10.806, 7.77], [11.124, 5.58, 8.965], [4.272, 9.56, 2.5], [9.058, 4.679, 9.351], [11.638, 5.494, 6.692], [11.567, 7.63, 5.657], [10.425, 11.427, 9.825], [11.832, 6.864, 1.373], [12.145, 0.761, 4.576], [6.147, 6.513, 4.706], [7.086, 8.181, 10.896], [6.343, 0.467, 2.039], [6.192, 3.573, 8.481], [9.605, 2.454, 8.815], [8.779, 7.184, 12.102], [7.367, 5.52, 8.0], [7.911, 5.392, 5.719], [7.989, 9.122, 7.261], [4.11, 3.733, 5.61], [11.827, 10.643, 4.182], [8.998, 4.937, 11.664], [12.113, 0.072, 11.29], [8.541, 0.087, 5.398], [6.743, 0.998, 4.244], [11.245, 4.773, 0.344], [4.922, 9.862, 4.818], [11.521, 7.796, 9.503], [7.509, 10.275, 11.821], [11.021, 2.05, 10.629], [7.013, 0.199, 10.923], [1.563, 4.937, 4.089], [10.491, 6.931, 3.442], [9.943, 10.367, 11.897], [3.586, 4.705, 10.55], [10.211, 1.691, 5.508], [4.369, 7.409, 8.643], [4.912, 1.249, 10.984], [5.31, 12.1, 7.529], [3.298, 6.385, 6.703], [10.146, 1.298, 0.52], [10.409, 8.691, 7.514], [4.616, 2.265, 7.392], [2.485, 1.687, 8.256], [2.9, 9.625, 5.99], [3.941, 9.286, 0.142], [8.517, 0.435, 9.189], [8.408, 7.389, 2.229], [11.039, 2.955, 1.865], [3.117, 0.174, 9.916], [2.412, 10.968, 2.76], [9.727, 3.175, 3.795], [7.193, 3.668, 0.185], [0.029, 4.076, 10.408], [7.825, 1.456, 0.52], [1.764, 7.779, 5.288], [6.05, 6.629, 2.243], [4.993, 12.111, 5.255], [5.552, 3.448, 10.684], [3.669, 7.272, 2.725], [1.981, 3.779, 9.11], [2.436, 7.897, 11.126]]}}, "structure_relaxed_by_dft": {"cubic_cell_side_angstrom": 12.18, "positions_angstrom": {"B": [[10.887, 2.316, 7.331], [4.247, 10.964, 8.924], [4.46, 5.681, 5.147], [2.059, 3.453, 5.412], [1.851, 11.801, 11.367], [0.926, 9.739, 3.029], [3.966, 6.624, 10.478], [2.933, 6.407, 4.457], [11.007, 11.714, 0.805], [1.235, 8.646, 9.648]], "H": [[10.7, 11.758, 6.755], [11.503, 11.378, 1.837], [0.131, 5.39, 4.321], [11.626, 1.406, 7.652], [7.328, 3.852, 5.373], [11.966, 10.085, 5.586], [0.54, 9.3, 1.974], [0.607, 11.003, 7.724], [5.108, 10.532, 9.666], [9.459, 12.013, 2.763], [2.208, 10.946, 5.894], [11.546, 3.33, 7.224], [1.327, 8.595, 3.548], [1.732, 8.592, 8.456], [4.52, 10.539, 11.836], [1.776, 10.613, 11.616], [0.938, 9.789, 9.869], [7.339, 2.706, 7.972]], "Si": [[5.277, 7.301, 11.965], [7.962, 9.397, 3.236], [0.801, 1.525, 2.5], [6.911, 8.687, 5.219], [2.245, 0.292, 1.048], [6.189, 4.369, 2.202], [6.472, 10.377, 1.768], [3.316, 9.345, 8.251], [7.568, 11.479, 7.386], [4.078, 3.495, 1.938], [7.376, 3.228, 3.842], [2.672, 4.65, 0.468], [4.336, 1.353, 1.07], [1.267, 3.806, 2.07], [2.022, 6.849, 0.987], [1.649, 4.729, 6.954], [6.749, 7.724, 8.601], [2.793, 2.622, 3.718], [9.53, 10.959, 3.818], [1.608, 1.553, 6.027], [2.966, 0.422, 4.457], [10.829, 8.222, 11.727], [10.114, 5.179, 4.888], [11.305, 10.899, 7.798], [11.115, 5.546, 8.949], [4.325, 9.574, 2.511], [9.029, 4.703, 9.35], [11.623, 5.552, 6.663], [11.554, 7.691, 5.658], [10.416, 11.607, 9.811], [11.843, 6.882, 1.294], [12.094, 0.772, 4.607], [6.169, 6.547, 4.683], [7.104, 8.217, 10.871], [6.305, 0.497, 2.069], [6.204, 3.568, 8.458], [9.55, 2.475, 8.806], [8.792, 7.217, 12.056], [7.348, 5.54, 7.985], [7.909, 5.397, 5.681], [8.033, 9.152, 7.261], [4.078, 3.784, 5.681], [11.801, 10.655, 4.218], [8.978, 4.954, 11.669], [12.151, 12.163, 11.443], [8.532, 0.114, 5.42], [6.755, 1.041, 4.266], [11.245, 4.776, 0.283], [4.944, 9.866, 4.83], [11.565, 7.774, 9.498], [7.533, 10.306, 11.81], [10.902, 1.94, 10.664], [6.991, 0.214, 10.942], [1.544, 4.946, 4.113], [10.486, 6.964, 3.404], [9.974, 10.426, 11.885], [3.61, 4.674, 10.504], [10.195, 1.736, 5.539], [4.418, 7.355, 8.64], [4.882, 1.227, 10.966], [5.271, 12.062, 7.541], [3.477, 6.19, 6.77], [10.102, 1.277, 0.611], [10.451, 8.757, 7.561], [4.602, 2.243, 7.435], [2.466, 1.65, 8.269], [2.917, 9.626, 6.002], [3.982, 9.211, 0.1], [8.427, 0.484, 9.164], [8.415, 7.402, 2.193], [11.054, 2.988, 1.866], [3.109, 0.106, 9.902], [2.475, 10.977, 2.79], [9.724, 3.201, 3.797], [7.17, 3.682, 0.203], [12.167, 3.96, 10.375], [7.796, 1.468, 0.555], [1.691, 7.952, 5.032], [6.034, 6.651, 2.21], [5.022, 12.122, 5.259], [5.573, 3.411, 10.661], [3.696, 7.267, 2.697], [1.958, 3.743, 9.113], [2.469, 7.866, 11.066]]}}, "run_times": ["melt and quenches on learned NEPs in LAMMPS, and an anneal on PET-MAD-S 1.6, 6 runs (112 atoms): 2,799 to 5,933 s each on 4 vCPUs (AMD EPYC, Intel Xeon).", "r²SCAN+rVV10 relaxation in VASP, 6 runs (112 atoms): 277 to 946 s each on 16 vCPUs (AMD EPYC, Intel Xeon).", "r²SCAN response to a field in VASP, with no result, 3 runs: 72 to 3,354 s each on 16 vCPUs (AMD EPYC, Intel Xeon).", "r²SCAN+rVV10 elastic constants in VASP, 6 runs (112 atoms): 661 to 1,033 s each on 16 vCPUs (AMD EPYC, Intel Xeon).", "HSE06 levels in VASP, 4 runs (112 atoms): 66 to 121 s each on 16 vCPUs (AMD EPYC).", "r²SCAN optical spectrum in VASP, 4 runs (112 atoms): 276 to 544 s each on 16 vCPUs (AMD EPYC, Intel Xeon).", "r²SCAN response to a field in VASP (112 atoms): 1,642 s on 16 vCPUs (AMD EPYC).", "r²SCAN+rVV10 force constants in VASP (112 atoms): 434 s on 16 vCPUs (AMD EPYC)."]}